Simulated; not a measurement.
{"formula": "CaSiAs2", "space_group": "I-42d", "property": "Pockels effect", "method": {"name": "r²SCAN perturbation theory for χ⁽²⁾, the Raman tensors, the Born charges and the vibrations at Γ, in a clamped cell at 0 K and at low optical frequency", "program": "The DFT code, with our own scripts for combining those by Veithen, Gonze and Ghosez's formula", "known_error": "In our tests on three crystals whose gaps in r²SCAN are under 1.5 eV, CdSe's r was 0.9 times the measured one, GaAs's 1.4 times, and CuCl's had the wrong sign."}, "notes": ["r is in Voigt's notation, with x, y and z along a, b and c. Symmetry gives the entries that aren't listed, and all change sign in the inverted crystal.", "Each largest value is over all polarisations of the light and directions of the field. The field's sense, which isn't given, is the one that makes r positive, and its parts' signs follow that.", "A field E changes the refractive index n by −n³rE/2.", "A direction in square brackets is a lattice vector's.", "The remaining notes are on the crystal's structure and ground state.", "The gap in r²SCAN is typically 20 to 30% too narrow, by our tests."], "caution": "The crystal's structure or ground state is in some doubt; see the notes after the results.", "structure": {"cell": {"a": 6.816, "c": 8.319}, "sites": [["Ca", "4a", 0, 0, 0], ["Si", "4b", 0, 0, 0.5], ["As", "8d", 0.322, 0.25, 0.125]], "relaxed_in": "r²SCAN", "starting_structure": "a calculated one from the Alexandria database"}, "values": {"largest_r_pm_per_V": 7.04, "largest_n3r_pm_per_V": 213, "largest_n3r_over_the_permittivity_along_the_field_pm_per_V": 5.44, "of_the_largest_r": {"light_polarised": "along [110]", "field": "along c", "electrons_part_pm_per_V": 1.38, "ions_part_pm_per_V": 5.66, "clamped_permittivity_along_the_field": 44.4, "vibrations_that_give_most": [{"frequency_cm-1": 51, "part_pm_per_V": 4.77, "kinetic_energy": "81% on Ca and 16% on As"}, {"frequency_cm-1": 143, "part_pm_per_V": 1.06, "kinetic_energy": "80% on As and 20% on Si"}]}, "of_the_largest_n3r_over_the_permittivity": {"light_polarised": "at θ = 74° from z and φ = 45° from x", "field": "at θ = 57° from z and φ = 45° from x", "refractive_index": 3.107, "r_pm_per_V": 4.32, "electrons_part_pm_per_V": 1.38, "ions_part_pm_per_V": 2.94, "clamped_permittivity_along_the_field": 23.8, "vibrations_that_give_most": [{"frequency_cm-1": 51, "part_pm_per_V": 2.42, "kinetic_energy": "81% on Ca and 16% on As"}, {"frequency_cm-1": 143, "part_pm_per_V": 0.54, "kinetic_energy": "80% on As and 20% on Si"}]}, "r_pm_per_V": {"r63": -7.04, "r41": -1.68}, "electrons_parts_pm_per_V": {"r63": -1.38, "r41": -1.5}, "ions_parts_pm_per_V": {"r63": -5.66, "r41": -0.18}, "refractive_indices_for_light_polarised": {"across c": 3.118, "along c": 2.987}}, "ground_state": {"method": "r²SCAN", "program": "dft", "energy_above_hull_meV_per_atom": 73, "magnetic_order": "none"}, "notes_on_the_results": {"notes": ["The electrons' response keeps r²SCAN's own gap, which is about 1.4 eV on its k-mesh, though a mesh can miss the band edges. The cell is clamped, as above its acoustic resonances, so the part that a piezoelectric strain adds is left out.", "An assumed error of 0.06 eV/Å² in the force constants could change the largest r by about 0.73 pm/V.", "The product n³r is largest for about the same light and field as r.", "The remaining notes are on the crystal's structure and ground state.", "In a separate calculation of its elastic constants at 0 K, a strain lowered the structure's energy, so it came out mechanically unstable. These values are for it undistorted."]}, "run_times": {"this_property": ["r²SCAN DFPT Raman tensors and χ⁽²⁾ with their ground state (8 atoms, 4×4×4 k-mesh, 6×6×6 k-mesh for the density and further k-points of its own for the field's response): 54 s on 16 vCPUs (Intel Xeon).", "r²SCAN DFPT Γ-point phonons, permittivity and Born charges with their ground state (8 atoms, 72 k-points, further k-points of its own for the field's response): 23 s on 16 vCPUs (AMD EPYC).", "r²SCAN DFPT Γ-point phonons with their ground state (8 atoms, 7×7×7 k-mesh): 42 s on 16 vCPUs (Intel Xeon).", "Together these used 32 vCPU-minutes."]}}